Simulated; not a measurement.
{"formula": "TiN", "space_group": "Fm-3m", "property": "relaxed structure and formation energy", "method": {"name": "r²SCAN", "program": "dft", "known_error": "On compounds other than oxides and halides in our tests, it missed measured formation enthalpies by 0.06 eV per atom and volumes by 1.6% on average."}, "notes": ["A learned potential took the relaxation's first steps, and DFT finished it. No distortion of lower symmetry was looked for, except any that an order of spins or orbitals brings, so the crystal may be unstable against one.", "The hull is built from a list of measured and predicted phases of these elements, in the same method. Most of those were relaxed by a learned potential and then loosely by DFT, which in a few left the potential's cell as it was.", "In our tests the cohesive energies of 22 transition metals missed by 0.4 eV per atom on average, and a compound carries its elements' errors in proportion.", "The states at the Fermi level are averaged over about 0.1 eV.", "The formation energy is relative to ω-Ti (lower in r²SCAN than its usual form) and N₂ molecules."], "values": {"formation_energy_eV_per_atom": -1.943, "energy_above_hull_meV_per_atom": 0, "cohesive_energy_eV_per_atom": 6.68, "band_gap_eV": 0.0, "states_at_fermi_level_per_eV_per_atom": 0.41, "unenhanced_sommerfeld_coefficient_mJ_per_K2_per_mol_of_atoms": 0.96, "density_g_per_cm3": 5.42, "volume_Å3_per_atom": 9.48, "magnetic_order": "none", "dimensions_of_bonding": 3, "is_polar": false, "nearest_neighbours_Å": {"Ti–N": 2.12}, "neighbours": {"Ti": "6 N at 2.12 Å and 12 Ti at 2.99 Å [TiN₆ octahedron]", "N": "6 Ti at 2.12 Å"}, "lowest_mixture_of_other_formulas": [{"formula": "Ti6N5", "space_group": "C2/m", "share_of_atoms": 0.55, "formation_energy_eV_per_atom": -1.854, "structure_is_from": "Alexandria"}, {"formula": "Ti4N5", "space_group": "I4/m", "share_of_atoms": 0.45, "formation_energy_eV_per_atom": -1.725, "structure_is_from": "Alexandria"}], "energy_above_that_mixture_meV_per_atom": -147}, "measured": ["Measured at an unlisted temperature: a = 4.238 Å (Acta Chemica Scandinavica, 1954; COD 1100036). The relaxed volume is 0.4% smaller.", "The measured enthalpy of formation is −1.752 eV per atom, at 298.15 K, taken here to be of the form with space group Fm-3m (quoted by Friedrich and Curtarolo, arXiv:2310.18187, 2023).", "The measured bulk modulus is 282 GPa, with its pressure derivative fixed at 4, by x-ray diffraction under nonhydrostatic compression (Chen et al., Journal of Applied Physics, 2010).", "Another published value of the bulk modulus is 318.3 GPa, from the elastic constants, on a single-crystal film (assessed by Cañas and Ambacher, arXiv:2609.18365, 2026).", "The measured isotropic shear modulus is 187 GPa, at room temperature, from the elastic constants, on a single crystal (assessed by Lu et al., Acta Materialia, 2007).", "The measured isotropic Young's modulus is 469 GPa, at room temperature, from the elastic constants, on a single crystal (assessed by Lu et al., Acta Materialia, 2007).", "The measured isotropic Poisson's ratio is 0.254, at room temperature, from the elastic constants, on a single crystal (assessed by Lu et al., Acta Materialia, 2007).", "The measured hardness is 18 GPa, an asymptotic Vickers hardness, by indentation, on a single crystal (Wang et al., Crystal Growth and Design, 2015).", "The measured Debye temperature is 924 K, from elastic constants by acoustic microscopy, on a single-crystal film (assessed by Kozma, Royal Society Open Science, 2024).", "The measured heat capacity is 18.55 J/(K·mol of atoms), at 298 K (quoted by Ushakov et al., Materials, 2019).", "The measured standard entropy is 15.15 J/(K·mol of atoms), at 298 K (quoted by Ushakov et al., Materials, 2019).", "The measured mean linear thermal expansion is 9.61 × 10⁻⁶/K, a mean over that range, from 298 to 1,273 K, by x-ray diffraction, on a powder of a sputtered film (Kickinger, thesis, 2018).", "The measured resistivity is 13 μΩ cm, at 298 K, on a thick epitaxial film (Chawla et al., Journal of Applied Physics, 2013).", "The measured plasma energy is 7.75 eV, at room temperature, by spectroscopic ellipsometry, on a polycrystalline film (assessed by Patsalas et al., Materials Science and Engineering R, 2018).", "The measured binding energy of the core level of its Ti atoms is 454.7 eV, for the 2p3/2 line, counted from the Fermi level, by x-ray photoemission, on an epitaxial film (Haasch et al., Surface Science Spectra, 2012).", "The measured elastic constants are C₁₁ = 625 GPa, C₁₂ = 165 GPa and C₄₄ = 163 GPa, by line-focus acoustic microscopy, on a single-crystal film (quoted by Cañas and Ambacher, arXiv:2609.18365, 2026).", "A measured enthalpy of formation is usually for about 298 K, and from the elements in their standard states. It includes zero-point motion and the heat that the compound and its elements take up from 0 K, which a calculated formation energy leaves out.", "Measured: Sommerfeld coefficient 1.25 mJ/(K²·mol of atoms) (low-temperature specific heat).", "Measured: band gap 0 eV (rock-salt (B1), a metal, no gap).", "Measured: cohesive energy 6.63 eV per atom (cubic, atomization energy from thermochemical data at 298 K).", "Measured: cohesive energy 6.7 eV per atom (rock-salt).", "Measured: cohesive energy 6.6 eV per atom (NaCl type).", "Measured: density 5.43 g/cm³ (theoretical density).", "Measured: density 5.4 g/cm³ (cubic, 293 K).", "Measured: density 5.43 g/cm³ (face-centred cubic).", "Measured: formation enthalpy -336.6 kJ/mol (NaCl type).", "Measured: formation enthalpy -336.8 kJ/mol (NaCl type, 298 K).", "Measured: formation enthalpy -338.1 kJ/mol (cubic, 298 K).", "Measured: volume 9.51 Å³/atom (diffraction)."], "structure": {"cell": {"a": 4.232}, "sites": [["Ti", "4a", 0, 0, 0], ["N", "4b", 0.5, 0.5, 0.5]], "relaxed_in": "r²SCAN", "before_relaxation": {"source": "a measured one from the Crystallography Open Database", "space_group": "Fm-3m", "cell": {"a": 4.238}, "sites": [["Ti", "4a", 0, 0, 0], ["N", "4b", 0.5, 0.5, 0.5]]}}, "notes_on_the_results": {"notes": ["Learned potentials relaxed some other structures of this formula and put them higher, and DFT didn't calculate them. The nearest are in space groups R3m and P6_3/mmc, and are estimated to lie about 80 and 115 meV per atom higher.", "The relaxed crystal is itself among the listed phases, one from the Materials Project, and the Materials Project or the COD lists a sample in its space group.", "No lower state came from starting with parallel spins."]}, "run_times": {"relaxation_and_ground_state": ["r²SCAN single point, 4 runs (2 atoms): from 1 s (14×14×14 k-mesh, light settings) to 3 s (14×14×14 k-mesh, spin-polarised, light settings) on 4 vCPUs (Intel Xeon), summing to 9 s.", "r²SCAN relaxation, 2 runs (2 atoms): 4 s (17×17×17 k-mesh, 4 steps) and 5 s (22×22×22 k-mesh, 3 steps) on 4 vCPUs.", "r²SCAN single point with band energies (2 atoms, 13×13×13 k-mesh, bands at 332 k-points): 2 s on 4 vCPUs (Intel Xeon 6975P-C).", "Together these used 80 vCPU-seconds."]}}